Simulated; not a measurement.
{"formula": "Cd2OTe", "space_group": "I-42d", "property": "effective masses", "method": {"name": "r²SCAN without spin–orbit coupling or phonons, as the bare bands' conductivity masses, averaged over each edge's carriers at 300 K", "program": "The DFT code and BoltzTraP2 26.3.1", "known_error": "Our tests don't cover masses that fail their checks, or that are from a gap under 0.1 eV."}, "notes": ["Carrier masses, by BoltzTraP2 on the DFT code's bands in r²SCAN without spin–orbit coupling, whose gap is 0.07 eV. They are averaged over the carriers in all of a band edge's valleys at 300 K, with one relaxation time. Below, k is in the reciprocal axes of the conventional cell. The figures in these notes are only a guide, and aren't given as values.", "The remaining notes are on the crystal's structure and ground state.", "The gap of an oxide of Zn, Cd, In or tetravalent Sn in r²SCAN is often half the real one."], "caution": "Some of these results are doubtful; see the notes after them.", "structure": {"cell": {"a": 5.796, "c": 11.328}, "sites": [["Cd", "8d", 0.1557, 0.25, 0.125], ["O", "4a", 0, 0, 0], ["Te", "4b", 0, 0, 0.5]], "relaxed_in": "r²SCAN", "starting_structure": "a calculated one from the Alexandria database"}, "values": {"electron_mass_mₑ": null, "hole_mass_mₑ": null}, "ground_state": {"method": "r²SCAN", "program": "dft", "energy_above_hull_meV_per_atom": 125, "magnetic_order": "none"}, "notes_on_the_results": {"notes": ["Electrons, whose edge lies at Γ: 0.085 mₑ in the ab plane and 0.039 along c, with a harmonic mean of 0.061. Their density-of-states mass, with all bands and valleys, is 0.057 mₑ. At the edge's own wavevector, the next band lies 2.91 eV higher. Among the states within 0.1 eV of the edge, that vertical distance falls to about 2.80 eV.", "Holes, whose edge lies at a point near k = (0.23, 0.23, 0): 2.37 mₑ in the ab plane and 0.99 along c, with a harmonic mean of 1.62. Their density-of-states mass, with all bands and valleys, is 4.68 mₑ. At the edge's own wavevector, the next band lies 0.49 eV lower. Among the states within 0.1 eV of the edge, that vertical distance falls to about 0.27 eV.", "With a gap under 0.1 eV the masses are unsure, since a slight error in the levels could close it, or change a light mass greatly."]}, "run_times": {"this_property": ["r²SCAN single point with band energies, 3 runs (8 atoms, 245 k-points): from 12 s (bands at 1 k-point) to 26 s (bands at 85 k-points) on 4 vCPUs (AMD EPYC), summing to 55 s.", "r²SCAN single point with band energies, 4 runs (8 atoms, 245 k-points): from 13 s (bands at 176 k-points) to 20 s (bands at 320 k-points) on 16 vCPUs (AMD EPYC), summing to 66 s.", "BoltzTraP2, band interpolation and Boltzmann transport (8 atoms, 3 bands, 506 irreducible k-points): 14 s on 4 vCPUs (Intel Xeon).", "Together these used 22 vCPU-minutes."]}}